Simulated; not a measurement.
{"formula": "AuSb2As", "space_group": "Cm", "property": "plasma frequency and Fermi velocity", "method": {"name": "r²SCAN", "program": "The DFT code and BoltzTraP2 26.3.1", "known_error": "In our tests on 28 metals, its plasma frequencies missed the measured ones by 13% in the median and were mostly too high, most of all in the magnets Fe and FeSn, at 1.7 and 2.6 times the measured."}, "notes": ["BoltzTraP2 interpolated the bands from 1614 irreducible k-points. The sums over the Fermi surface are at 300 K, without spin–orbit coupling. The plasma frequency is Drude's, unscreened. All electrons are taken to have one mean free path λ, which isn't calculated. Correlations that make electrons heavier are left out."], "values": {"plasma_frequency_eV": 7.26, "rms_fermi_velocity_1e5_m_per_s": 11.9, "resistivity_times_mean_free_path_1e-16_ohm_m2": 11.5, "lowest_plasma_frequency_eV": 6.09, "highest_plasma_frequency_eV": 8.58, "resistivity_times_mean_free_path_along_best_axis_1e-16_ohm_m2": 8.45, "resistivity_times_mean_free_path_along_worst_axis_1e-16_ohm_m2": 16.2}, "structure": {"cell": {"a": 12.119, "b": 3.927, "c": 4.297, "beta": 109.66}, "sites": [["Au", "2a", 0, 0, 0], ["Sb", "2a", 0.2419, 0, 0.1929], ["Sb", "2a", 0.5073, 0, 0.5084], ["As", "2a", 0.769, 0, 0.8017]], "relaxed_in": "r²SCAN", "starting_structure": "a calculated one from the Alexandria database"}, "ground_state": {"method": "r²SCAN", "program": "dft", "energy_above_hull_meV_per_atom": 49, "magnetic_order": "none"}, "notes_on_the_results": {"notes": ["The plasma frequency is 8.58 eV at 5° from the normal to the bc plane, 6.87 along b and 6.09 at 5° from c, with a root mean square of 7.26. On their own k-mesh, these sums have 0.34 states per eV and atom at the Fermi level.", "The resistivity times λ is 8.45 × 10⁻¹⁶ Ω m² at 5° from the normal to the bc plane, 12.5 along b and 16.2 at 5° from c, with a harmonic mean of 11.5.", "The remaining notes are on the crystal's structure and ground state.", "Another structure of this formula, one from Alexandria in space group Pmm2, lies 8 meV per atom below the crystal."]}, "run_times": {"this_property": ["r²SCAN single point with band energies, 3 runs (4 atoms, 480 k-points): from 21 s (bands at 216 k-points) to 31 s (bands at 320 k-points) on 4 vCPUs (AMD EPYC), summing to 80 s.", "r²SCAN single point with band energies, 2 runs (4 atoms, 480 k-points): 9 s (bands at 614 k-points) and 15 s (bands at 1,614 k-points) on 16 vCPUs (AMD EPYC).", "BoltzTraP2, band interpolation and Boltzmann transport, 3 runs (4 atoms, 4 bands): from 9 s (216 irreducible k-points) to 15 s (1,614 irreducible k-points) on 4 vCPUs (AMD EPYC), summing to 33 s.", "Together these used 14 vCPU-minutes."]}}